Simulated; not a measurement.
{"formula": "CdIn2GeAs4", "space_group": "I-42m", "property": "point defect", "of": {"defect": "C on As's site"}, "method": {"name": "HSE06 supercell at one k-point, with the atoms held where r²SCAN+rVV10 left them after a search in PBEsol, and corrected for its size", "program": "VASP 6.6.1, with our DFT code for the band gap and the permittivities, and pydefect 0.10.1 for the correction", "known_error": "Only two deep acceptors' levels were checked, which were 0.06 and 0.13 eV deeper than measured."}, "notes": ["Charges from +1 to −1 were calculated, in a supercell of 48 atoms whose images lie 11.2 Å apart. There, at one mean-value k-point, away from Γ, VASP relaxed eight defect structures with PBEsol, and then, with r²SCAN+rVV10, the best at each charge that the defect held. A relaxation stops, often at its first step in the second functional, once it is predicted to gain under 4 meV more in the first or 8 meV in the second, and that gain is counted. One that runs out of steps may have up to 50 meV left. The size correction (after Kumagai and Oba) uses a static permittivity of 15.4 to 15.5 by axis, from our DFT code's perturbation theory with r²SCAN. That functional gives this crystal a direct gap of only 0.16 eV, so the permittivity is a rough one, from a coarse k-mesh that avoids the points of high symmetry.", "Only the nearest neighbours are listed, so longer bonds may be left out.", "A shallow level's depth isn't the hybrid's own, since the model takes its mass and permittivity from the study in r²SCAN."], "caution": "Some of these results are doubtful; see the notes after them.", "values": {"host_band_gap_eV": 0.47, "stable_charges": [0, -1], "transition_levels": [{"charges": "0/-1", "above_valence_band_eV": 0.02, "below_conduction_band_eV": 0.45, "kind": "shallow acceptor"}]}, "structure": {"cell": {"a": 6.024, "c": 11.69}, "sites": [["Cd", "2a", 0, 0, 0], ["In", "4d", 0, 0.5, 0.25], ["Ge", "2b", 0, 0, 0.5], ["As", "8i", 0.235, 0.235, 0.3811]], "relaxed_in": "r²SCAN+rVV10", "starting_structure": "a calculated one from the Alexandria database"}, "ground_state": {"method": "r²SCAN+rVV10", "program": "our DFT code", "energy_above_hull_meV_per_atom": 6, "magnetic_order": "none"}, "notes_on_the_results": {"notes": ["VASP then ran HSE06 on two of the defect's structures and on the perfect cell, with the atoms held. Those are the states that were stable in r²SCAN or might become so, and the hybrid hasn't tested any other charge. The valence-band top is the perfect cell's highest level, moved by r²SCAN's step from its k-point to the true top, and the gap of 0.5 eV is HSE06's by our DFT code.", "As the Fermi level rises through the gap, the defect's charge goes from 0 to −1. (0/−1) is shallow: no deeper state of its hole was found, and a hydrogen-like model with a calculated band mass of 0.37 free-electron masses binds it by roughly 0.021 eV. No positive state was found to be stable in the gap.", "Counting from the valence-band top, the study from r²SCAN+rVV10's energies, in the same gap, has (0/−1) shallow, about 0.021 eV from the valence-band top by a hydrogen-like model.", "At a charge of −1, it has 1 Ge at 1.96 Å, 2 In at 2.24 Å and 1 Cd at 2.28 Å, where As had 1 Ge at 2.44 Å, 2 In at 2.63 Å and 1 Cd at 2.65 Å.", "In HSE06 some of the charge is in a band at a charge of 0, so that state is left out.", "These further numbers aren't settled. A state at a charge of 0 isn't counted, since some of the charge is in a band. If it is counted, then by HSE06's own states, at 0 and −1, (0/−1) lies 0.01 eV inside the valence band. The energy of so spread a hole depends on the cell. At its one k-point, the perfect crystal's highest filled level lies 0.28 eV below the valence-band top, and the hole gains up to 0.10 eV by exchange with itself.", "The remaining notes are on the crystal's structure and ground state.", "In r²SCAN+rVV10, a gap as narrow as this crystal's is often half the real one, or less."]}, "run_times": {"this_property": ["Our DFT code, r²SCAN single point, 2 runs (8 atoms): 11 s (75 k-points) and 14 s (200 k-points) on 4 vCPUs (AMD EPYC).", "Our DFT code, r²SCAN single point with band energies, 5 runs (8 atoms, 5×5×5 k-mesh): from 8 s (bands at 4 k-points) to 22 s (bands at 70 k-points) on 4 vCPUs (AMD EPYC), summing to 64 s.", "Our DFT code, HSE06 single point (8 atoms, 75 k-points): 41 s on 16 vCPUs (AMD EPYC).", "Our DFT code, HSE06 single point with band energies (8 atoms, 75 k-points, bands at 3 k-points): 69 s on 16 vCPUs (AMD EPYC).", "Our DFT code, r²SCAN DFPT permittivity and Born charges with their ground state (8 atoms, 75 k-points): 11 min on 4 vCPUs (AMD EPYC).", "Our DFT code, r²SCAN DFPT Γ-point phonons with their ground state (8 atoms, 75 k-points): 10 min on 16 vCPUs (AMD EPYC).", "pydefect, finite-size charge corrections, 8 runs: 2 to 3 s each on 4 vCPUs, summing to 17 s.", "Its runs, timed or not, include those on the perfect crystal, and the semilocal search for the defect's structures."]}}